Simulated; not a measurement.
{"material": "amorphous SiO₂/largely crystalline HfO₂ with an oxide layer of 50% Ca and 50% Ga", "family": "dipole layers between amorphous silica and largely crystalline hafnia", "design": {"dopant": "Ca", "codopant": "Ga", "share": 50}, "added_cations_1e14_per_cm2": {"Ca": 3.63, "Ga": 3.63}, "method": "Learned potentials made this structure. NEP89 quenched the two films, and PET-MAD relaxed them, and then, with every mass set to 25 u, melted the middle of the stack at 5000 K, held it at 3200 K for 4.5 ps, cooled it to 1400 K in 9 ps and then to 100 K, and relaxed it. r²SCAN at 500 eV (PAW, Γ point, dipole correction) then relaxed it for up to 12 steps, towards 0.12 eV/Å. Atoms tagged 0 stayed where the potentials put them, and those tagged 2 moved as one body. The undoped stacks' and crystalline oxides' values were calculated beforehand in the DFT code, with the same PAW files. A threshold shift is the vacuum step of a blank, which is the same stack with a layer of HfO₂, less this stack's.", "check_against_measurements": "This method missed its check: for six elements, differences between mean shifts were 0.32 V off, where 0.25 was allowed and predicting no change gives 0.44. That supports a large change's direction, and not its size. The other quantities are unchecked. No measured shift was compared for Ca. No measured shift was compared for Ga.", "limits": "There is no silicon channel, gate metal or fixed charge, and the layer was put at the interface by hand. The potentials have no explicit long-range electrostatics. PET-MAD's energies favour large dipoles more than r²SCAN's do, so it probably exaggerates differences between layers. The slab's free faces can set its gap. The melt's height is fixed by an assumed volume for each oxide, which the added thickness mostly repeats.", "note": "This is one small glass. Its step scatters from glass to glass by 0.6 to 1.2 V, depending on the layer, so only the mean of many is a prediction. A state's shares are as the DFT code divides it among the atoms, and another division would give other shares.", "zero_of_the_shifts": "The blank only adds HfO₂ to HfO₂, which should shift nothing, yet its vacuum step lies 0.26 ± 0.05 V from that of the stack with no layer, for an unknown cause. So the zero of these shifts is unsure by about that much, and those from the blank were mostly more negative than the measured ones.", "threshold_shift_of_all_cells_V": {"mean": -0.454, "standard_error": 0.081, "cells": 127, "mean_from_the_stack_with_no_layer": -0.193}, "r2SCAN": {"vacuum_step_hafnia_less_silica_eV": -0.66, "slab_gap_eV": 4.045, "highest_filled_state_shares": {"Si": 0.01, "O": 0.95, "Hf": 0.03, "Ga": 0.01, "Ca": 0.01}, "lowest_empty_state_shares": {"Si": 0.02, "O": 0.47, "Hf": 0.42, "Ga": 0.07, "Ca": 0.02}, "threshold_shift_V": -1.173, "largest_force_left_eV_per_angstrom": 0.099, "dopants": {"Ca": {"effective_coordination_number": 4.89, "oxygen_bond_angstrom": 2.359, "share_of_its_oxygens_on_Si": 0.5, "share_of_its_oxygens_on_Hf": 0.55}, "Ga": {"effective_coordination_number": 4.43, "oxygen_bond_angstrom": 1.891, "share_of_its_oxygens_on_Si": 0.29, "share_of_its_oxygens_on_Hf": 0.71}}, "Si_O_Si_bridges": 42, "oxygens_on_one_Si": 12, "O_O_bonds": 0}, "structure_from_the_learned_potentials": {"cell_angstrom": [10.5, 10.5, 29.0], "elements": "Si O O O O Si O Si O O O O O O O O Si O O O O Si Si O Si Si Si Si O O O O O O O O O Si O O O Si Si O O O Si O Si Si Si Si O O Si O O O O O O O Si Si O O Si Si O Si O O Hf O O O Hf O O Hf O Hf Hf Hf O O O Hf Hf Hf O O O O O O O O O O O Hf O Hf Hf O O O Hf Hf O Hf O Hf O O O O O Hf Hf O O O O O Hf O O O O Hf Hf O Hf O O O O O O O Hf Hf O O Ga Ga O O Ga Ca O O O O Ca Ca Ca Ga O O", "tags": "111110011001101000000000011101110111111111001001100110110110101100000001212111111121211212121212122122221121111111212222212221112212211122221222111111111111111111", "positions_angstrom": [[9.855, 2.112, 10.862], [4.87, 5.347, 11.684], [0.938, 7.775, 14.216], [2.501, 9.69, 12.527], [3.986, 0.11, 10.428], [8.188, 0.898, 6.987], [1.486, 5.811, 5.338], [2.693, 0.272, 11.382], [0.154, 6.205, 12.127], [5.612, 6.841, 7.335], [10.018, 4.666, 8.597], [7.385, 4.597, 11.881], [0.115, 3.515, 11.244], [2.063, 1.444, 7.958], [9.052, 6.677, 14.139], [3.98, 1.221, 6.009], [5.26, 0.381, 6.58], [0.76, 6.857, 7.653], [5.217, 0.581, 8.181], [10.128, 4.132, 6.091], [8.543, 2.496, 7.314], [6.962, 6.324, 8.133], [1.515, 7.2, 6.247], [6.756, 0.891, 6.175], [4.861, 9.972, 9.289], [0.902, 4.938, 11.432], [7.733, 3.107, 12.323], [8.511, 1.034, 16.556], [9.312, 0.175, 6.013], [3.55, 3.293, 14.124], [6.779, 7.044, 12.072], [2.107, 4.432, 12.462], [3.102, 7.544, 6.461], [10.036, 0.8, 11.887], [5.862, 5.469, 14.554], [1.544, 0.044, 10.23], [6.219, 9.364, 9.934], [9.993, 2.901, 14.598], [10.303, 1.68, 9.376], [8.261, 2.377, 10.953], [6.537, 5.706, 9.6], [6.28, 0.757, 13.327], [1.259, 4.335, 6.051], [4.125, 8.691, 8.596], [1.466, 5.511, 10.015], [7.865, 5.227, 7.268], [2.407, 1.551, 6.328], [7.732, 0.049, 12.885], [10.238, 7.324, 13.254], [0.943, 5.465, 8.474], [9.067, 4.085, 7.346], [7.706, 9.174, 9.293], [8.695, 9.359, 10.555], [0.387, 9.993, 7.877], [8.967, 10.023, 11.994], [5.997, 0.685, 14.96], [1.448, 0.438, 5.632], [9.303, 0.947, 17.937], [0.983, 2.417, 13.997], [7.754, 7.709, 8.566], [8.953, 3.104, 13.374], [8.077, 10.421, 8.332], [6.402, 5.71, 11.233], [2.3, 2.908, 13.153], [0.643, 8.482, 5.694], [5.111, 9.277, 6.256], [0.287, 9.986, 6.254], [4.492, 8.036, 7.139], [2.027, 2.975, 5.594], [0.948, 0.635, 8.878], [1.867, 4.512, 7.554], [2.558, 1.802, 12.007], [8.484, 9.693, 22.123], [8.871, 6.21, 20.101], [4.603, 9.686, 23.61], [3.754, 6.117, 16.364], [10.371, 0.783, 19.535], [5.963, 9.574, 19.541], [6.213, 8.352, 14.249], [9.478, 5.935, 16.451], [9.789, 8.853, 12.779], [4.61, 7.989, 19.476], [0.649, 0.931, 23.22], [2.464, 7.523, 15.531], [7.369, 0.944, 21.84], [0.65, 2.663, 20.044], [6.003, 4.319, 17.575], [5.9, 0.939, 23.234], [4.213, 5.191, 13.53], [3.241, 6.177, 22.129], [1.534, 1.225, 18.119], [1.794, 9.679, 23.648], [7.592, 6.54, 16.076], [4.603, 6.18, 23.611], [3.565, 6.06, 19.946], [1.796, 6.176, 23.648], [6.469, 2.364, 12.989], [7.048, 6.192, 23.662], [1.798, 2.678, 23.647], [7.36, 2.15, 16.839], [4.653, 4.436, 21.646], [0.651, 7.93, 23.225], [4.649, 0.934, 21.648], [0.65, 4.429, 23.224], [2.54, 10.003, 17.951], [2.29, 9.489, 15.967], [4.606, 2.688, 23.603], [9.453, 7.532, 17.779], [4.872, 4.342, 19.436], [10.19, 7.835, 19.59], [9.546, 1.499, 15.353], [5.011, 0.834, 19.599], [3.462, 4.076, 18.06], [10.042, 4.474, 19.56], [9.896, 0.943, 21.637], [0.885, 9.507, 19.144], [9.9, 7.938, 21.641], [4.653, 7.929, 21.651], [9.853, 9.693, 23.594], [5.9, 4.439, 23.236], [8.486, 6.192, 22.129], [5.654, 8.364, 17.017], [7.371, 7.941, 21.844], [7.049, 2.69, 23.656], [7.046, 9.69, 23.653], [8.942, 9.624, 20.006], [2.308, 5.829, 18.133], [5.801, 6.469, 18.841], [2.122, 0.929, 21.832], [9.855, 6.187, 23.602], [3.55, 2.614, 20.032], [8.484, 2.693, 22.125], [3.239, 9.68, 22.131], [3.048, 7.934, 18.119], [5.763, 6.226, 16.775], [7.956, 10.023, 16.315], [9.898, 4.441, 21.64], [2.127, 7.928, 21.839], [7.371, 4.446, 21.845], [2.123, 4.428, 21.834], [8.609, 2.946, 19.87], [9.857, 2.689, 23.597], [5.902, 7.936, 23.238], [3.239, 2.681, 22.126], [0.927, 6.27, 19.569], [5.075, 0.095, 12.62], [2.073, 2.841, 18.825], [7.176, 6.812, 14.013], [3.46, 9.828, 19.935], [4.216, 0.754, 17.752], [7.536, 3.29, 18.326], [7.631, 8.814, 18.242], [8.832, 4.637, 17.852], [10.071, 4.253, 15.404], [6.029, 2.596, 19.394], [3.45, 6.962, 13.815], [5.112, 2.398, 16.286], [1.008, 10.176, 14.077], [4.737, 8.509, 12.484], [6.294, 9.466, 15.653], [1.095, 6.484, 16.555], [1.003, 4.25, 18.094]]}, "structure_after_r2SCAN": {"cell_angstrom": [10.5, 10.5, 29.0], "elements": "Si O O O O Si O Si O O O O O O O O Si O O O O Si Si O Si Si Si Si O O O O O O O O O Si O O O Si Si O O O Si O Si Si Si Si O O Si O O O O O O O Si Si O O Si Si O Si O O Hf O O O Hf O O Hf O Hf Hf Hf O O O Hf Hf Hf O O O O O O O O O O O Hf O Hf Hf O O O Hf Hf O Hf O Hf O O O O O Hf Hf O O O O O Hf O O O O Hf Hf O Hf O O O O O O O Hf Hf O O Ga Ga O O Ga Ca O O O O Ca Ca Ca Ga O O", "tags": "111110011001101000000000011101110111111111001001100110110110101100000001212111111121211212121212122122221121111111212222212221112212211122221222111111111111111111", "positions_angstrom": [[9.877, 2.122, 10.833], [4.942, 5.333, 11.772], [1.001, 7.748, 14.242], [2.539, 9.742, 12.528], [3.978, 0.111, 10.399], [8.188, 0.898, 6.987], [1.486, 5.811, 5.338], [2.694, 0.279, 11.348], [0.279, 6.218, 12.075], [5.612, 6.841, 7.335], [10.018, 4.666, 8.597], [7.424, 4.524, 11.838], [0.143, 3.524, 11.207], [2.063, 1.444, 7.958], [9.156, 6.62, 14.025], [3.98, 1.221, 6.009], [5.26, 0.381, 6.58], [0.76, 6.857, 7.653], [5.217, 0.581, 8.181], [10.128, 4.132, 6.091], [8.543, 2.496, 7.314], [6.962, 6.324, 8.133], [1.515, 7.2, 6.247], [6.756, 0.891, 6.175], [4.861, 9.972, 9.289], [0.98, 4.917, 11.407], [7.757, 3.03, 12.278], [8.731, 0.772, 16.353], [9.312, 0.175, 6.013], [3.665, 3.225, 14.05], [6.906, 7.016, 11.954], [2.172, 4.409, 12.434], [3.102, 7.544, 6.461], [10.091, 0.8, 11.825], [6.159, 5.374, 14.413], [1.541, 0.008, 10.212], [6.224, 9.359, 9.917], [10.111, 2.725, 14.435], [10.322, 1.699, 9.343], [8.272, 2.331, 10.889], [6.526, 5.667, 9.576], [6.379, 0.635, 13.277], [1.259, 4.335, 6.051], [4.125, 8.691, 8.596], [1.525, 5.496, 9.986], [7.865, 5.227, 7.268], [2.407, 1.551, 6.328], [7.852, -0.037, 12.888], [10.364, 7.32, 13.202], [0.943, 5.465, 8.474], [9.067, 4.085, 7.346], [7.715, 9.172, 9.293], [8.736, 9.333, 10.529], [0.387, 9.993, 7.877], [9.073, 9.998, 11.954], [6.047, 0.509, 14.89], [1.448, 0.438, 5.632], [9.658, 0.655, 17.633], [1.113, 2.301, 13.854], [7.754, 7.709, 8.566], [9.018, 2.985, 13.276], [8.077, 10.421, 8.332], [6.439, 5.649, 11.212], [2.422, 2.882, 13.06], [0.643, 8.482, 5.694], [5.111, 9.277, 6.256], [0.287, 9.986, 6.254], [4.492, 8.036, 7.139], [2.027, 2.975, 5.594], [0.948, 0.635, 8.878], [1.867, 4.512, 7.554], [2.67, 1.842, 11.858], [8.865, 9.443, 21.858], [9.247, 5.999, 19.827], [4.984, 9.436, 23.344], [4.027, 5.834, 15.944], [10.686, 0.573, 19.276], [6.346, 9.333, 19.314], [6.222, 8.192, 14.233], [9.736, 5.794, 16.253], [9.928, 8.834, 12.711], [4.938, 7.768, 19.136], [1.031, 0.682, 22.955], [2.653, 7.409, 15.411], [7.75, 0.694, 21.574], [1.015, 2.416, 19.817], [6.351, 4.122, 17.297], [6.282, 0.689, 22.968], [4.331, 5.163, 13.665], [3.622, 5.927, 21.864], [1.86, 1.013, 17.846], [2.176, 9.429, 23.382], [7.854, 6.529, 16.09], [4.985, 5.931, 23.345], [3.892, 5.825, 19.657], [2.177, 5.926, 23.382], [6.534, 2.262, 12.991], [7.43, 5.943, 23.396], [2.18, 2.428, 23.381], [7.637, 1.928, 16.638], [5.035, 4.187, 21.38], [1.033, 7.68, 22.959], [5.031, 0.684, 21.383], [1.032, 4.179, 22.958], [2.875, 9.82, 17.748], [2.549, 9.381, 15.79], [4.988, 2.439, 23.337], [9.918, 7.388, 17.523], [5.232, 4.154, 19.194], [10.613, 7.626, 19.357], [9.72, 1.252, 15.102], [5.428, 0.593, 19.361], [3.843, 3.825, 17.781], [10.405, 4.241, 19.308], [10.278, 0.694, 21.371], [1.269, 9.322, 18.978], [10.282, 7.688, 21.375], [5.035, 7.679, 21.386], [10.235, 9.443, 23.329], [6.281, 4.189, 22.97], [8.868, 5.943, 21.863], [5.775, 8.137, 16.994], [7.753, 7.691, 21.578], [7.431, 2.44, 23.39], [7.427, 9.44, 23.387], [9.303, 9.368, 19.736], [2.615, 5.531, 17.848], [6.121, 6.177, 18.647], [2.504, 0.679, 21.567], [10.236, 5.937, 23.336], [3.908, 2.363, 19.771], [8.866, 2.444, 21.859], [3.621, 9.43, 21.865], [3.267, 7.655, 17.762], [6.045, 5.999, 16.548], [8.082, 9.793, 16.152], [10.279, 4.191, 21.374], [2.508, 7.678, 21.574], [7.752, 4.196, 21.579], [2.504, 4.179, 21.568], [8.996, 2.653, 19.589], [10.238, 2.439, 23.331], [6.284, 7.686, 22.972], [3.62, 2.431, 21.86], [1.281, 5.993, 19.297], [5.228, -0.023, 12.489], [2.432, 2.592, 18.605], [7.317, 6.789, 13.824], [3.846, 9.559, 19.654], [4.589, 0.512, 17.532], [7.886, 3.076, 18.09], [7.973, 8.414, 18.021], [9.142, 4.461, 17.65], [10.207, 4.072, 15.239], [6.387, 2.399, 19.15], [3.509, 6.942, 13.644], [5.316, 2.278, 16.162], [1.102, 10.141, 14.146], [4.776, 8.427, 12.385], [6.35, 9.322, 15.632], [1.384, 6.148, 16.292], [1.344, 3.954, 17.84]]}, "run_times": ["melt and quench of 2 cells with the learned potential PET-MAD, 64 runs (162 atoms): 1,924 to 5,153 s each on 4 vCPUs (AMD EPYC, Intel Xeon).", "r²SCAN relaxation, 127 runs (162 atoms): 104 to 951 s each on 16 vCPUs (AMD EPYC, Intel Xeon).", "HSE06 single point, 4 runs (162 atoms): 453 to 1,264 s each on 16 vCPUs (AMD EPYC, Intel Xeon)."]}